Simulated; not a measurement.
{"formula": "Ag2CdGeS4", "space_group": "Pna2_1", "property": "Seebeck coefficient against doping and temperature", "of": {"carriers": "electrons"}, "method": {"name": "Boltzmann equation at a constant relaxation time, on r²SCAN's bands with spin–orbit coupling", "program": "The DFT code and BoltzTraP2 26.3.1", "known_error": "In our only tests with gaps over 1 eV in r²SCAN, on three oxides and TiCoSb, whose gaps reach 2.2 eV, it fell short of all 14 measured coefficients, typically by a third. Our checks add no k-points between the lines that a note describes, so a value can occasionally be off by several times what they show, above all where many bands cross near an edge, as in a supercell."}, "notes": ["Each mass is that of one parabolic band with as many electrons and the same conductivity or Seebeck coefficient.", "The values without an axis are for grains of all orientations side by side.", "While one sign of carrier conducts, the coefficient depends on how the relaxation time changes with energy, and not on its length. The second set of values has scattering in proportion to the density of states, which in doped crystals missed measurements by more, nearly always falling short, and sometimes had the wrong sign.", "The highest power factor is sought among the dopings of 10¹⁷ to 10²¹ per cm³ that give the coefficient the carriers' own sign, and leave the Fermi level within 0.5 eV of the gap.", "Doping only moves the Fermi level in the static crystal's bands, which is crude at 10²¹ per cm³. Phonon drag and polarons are left out, and whether the crystal can be so doped or so heated isn't calculated.", "The remaining notes are on the crystal's structure and ground state.", "r²SCAN puts Cu's and Ag's filled d levels too high, so such a compound's gap is typically 0.6 to 1.1 eV too narrow, and can close."], "caution": "Some of these results are doubtful; see the notes after them.", "structure": {"cell": {"a": 13.821, "b": 8.041, "c": 6.639}, "sites": [["Ag", "4a", 0.0758, 0.2413, 0], ["Ag", "4a", 0.1604, 0.9995, 0.482], ["Cd", "4a", 0.1583, 0.4877, 0.4908], ["Ge", "4a", 0.0902, 0.7424, 0.9971], ["S", "4a", 0.0606, 0.2417, 0.615], ["S", "4a", 0.092, 0.7455, 0.6621], ["S", "4a", 0.164, 0.5132, 0.1074], ["S", "4a", 0.1648, 0.973, 0.1041]], "relaxed_in": "r²SCAN", "starting_structure": "a calculated one from the Materials Project"}, "values": {"net_doping_per_cm3": [1e+18, 1e+19, 1e+20, 1e+21], "seebeck_coefficient_microvolt_per_K": {"300 K": [-271, -106, -29, null], "600 K": [-363, -179, -58, null], "900 K": [-420, -230, -86, null]}, "seebeck_coefficient_with_scattering_by_density_of_states_microvolt_per_K": {"300 K": [-223, -68, -8, null], "600 K": [-307, -126, -18, null], "900 K": [-358, -170, -32, null]}, "seebeck_coefficient_by_axis_microvolt_per_K": {"a": {"300 K": [-271, -106, -29, null], "600 K": [-363, -178, -58, null], "900 K": [-420, -230, -85, null]}, "b": {"300 K": [-271, -106, -30, null], "600 K": [-364, -180, -59, null], "900 K": [-422, -232, -88, null]}, "c": {"300 K": [-271, -106, -28, null], "600 K": [-363, -178, -57, null], "900 K": [-419, -229, -83, null]}}, "conductivity_over_relaxation_time_1e18_per_ohm_m_s": {"300 K": [0.15, 1.4, 10, null], "600 K": [0.14, 1.3, 10, null], "900 K": [0.13, 1.2, 9.7, null]}, "conductivity_over_relaxation_time_by_axis_1e18_per_ohm_m_s": {"a": {"300 K": [0.15, 1.4, 10, null], "600 K": [0.14, 1.3, 9.8, null], "900 K": [0.12, 1.2, 9.4, null]}, "b": {"300 K": [0.15, 1.4, 10, null], "600 K": [0.14, 1.3, 10, null], "900 K": [0.13, 1.2, 9.8, null]}, "c": {"300 K": [0.16, 1.5, 11, null], "600 K": [0.14, 1.4, 10, null], "900 K": [0.13, 1.3, 9.8, null]}}, "undoped_seebeck_coefficient_microvolt_per_K": {"900 K": -625}, "undoped_seebeck_coefficient_with_scattering_by_density_of_states_microvolt_per_K": {"900 K": -692}, "undoped_seebeck_coefficient_by_axis_microvolt_per_K": {"a": {"900 K": -614}, "b": {"900 K": -627}, "c": {"900 K": -635}}, "undoped_conductivity_over_relaxation_time_1e18_per_ohm_m_s": {"900 K": 0.0028}, "undoped_conductivity_over_relaxation_time_by_axis_1e18_per_ohm_m_s": {"a": {"900 K": 0.0027}, "b": {"900 K": 0.0027}, "c": {"900 K": 0.0028}}, "undoped_carriers_of_each_sign_per_cm3": {"900 K": 2e+16}, "fermi_level_above_the_conduction_band_bottom_eV": {"300 K": [-0.01, 0.09, 0.36, null], "600 K": [-0.09, 0.06, 0.35, null], "900 K": [-0.18, 0.01, 0.33, null]}, "conductivity_mass_in_electron_masses": {"300 K": [0.19, 0.2, 0.27, null], "600 K": [0.2, 0.21, 0.28, null], "900 K": [0.22, 0.23, 0.29, null]}, "seebeck_mass_in_electron_masses": {"300 K": [0.17, 0.18, 0.21, null], "600 K": [0.18, 0.18, 0.21, null], "900 K": [0.19, 0.19, 0.22, null]}, "highest_power_factor_over_relaxation_time_1e10_W_per_m_K2_s": {"300 K": 1.6, "600 K": 4.5, "900 K": 7.9}, "doping_at_that_power_factor_per_cm3": {"300 K": 6e+18, "600 K": 2e+19, "900 K": 4e+19}, "seebeck_coefficient_at_that_power_factor_microvolt_per_K": {"300 K": -133, "600 K": -135, "900 K": -138}, "gap_of_these_bands_eV": 1.3}, "ground_state": {"method": "r²SCAN", "program": "dft", "energy_above_hull_meV_per_atom": 0, "magnetic_order": "none"}, "notes_on_the_results": {"notes": ["The bands have a gap of 1.30 eV, against a gap of 1.32 eV without spin–orbit coupling.", "The sums count the calculated bands' states within 1.2 eV of the band edges, with BoltzTraP2's limit on the Fermi function's argument (fd._FD_XMAX) set to 60. For the second set, our script finds the mean squared velocity at each energy in bins of 0.005 meV, on up to eight randomly shifted k-meshes.", "BoltzTraP2 interpolated the bands from 368 k-points that symmetry leaves distinct, and misses further points near the edges by about 1 meV. The crystal's lattice planes lie up to 13.8 Å apart, so each k-point near a band edge was put on a line of 16 across the zone, at right angles to those planes. As a check, the sums were repeated with lines of half as many, and with a Fourier series that is smoother from one line to the next, each time with other random shifts. That changes the given tables of Seebeck coefficients and conductivities by 2% or less, with a coefficient's size taken as at least 86 μV/K and at most 500.", "The undoped values hang on the gap, and the coefficient above all on the assumption that electrons and holes have the same relaxation time. At 900 K they hold only for a perfect crystal, since a real one's defects can outnumber so few carriers. At 300 and 600 K so few carriers cross the gap that they aren't given.", "A null Seebeck coefficient at one doping is where the Fermi level would lie over 0.5 eV beyond the gap, which wasn't calculated."]}, "run_times": {"this_property": ["r²SCAN+SOC single point with band energies, 4 runs (32 atoms, 18 k-points): from 47 s (bands at 4 k-points) to 2.8 min (bands at 52 k-points) on 16 vCPUs, summing to 7.3 min.", "r²SCAN+SOC single point with band energies, 3 runs (32 atoms, 18 k-points): from 11 min to 13 min (both of those: bands at 98 k-points) on 16 vCPUs (Intel Xeon), summing to 38 min.", "BoltzTraP2, band interpolation and Boltzmann transport, 3 runs (32 atoms, 44 bands): from 25 s to 38 s (both of those: 368 irreducible k-points) on 4 vCPUs (AMD EPYC), summing to 90 s.", "Together these used 12 vCPU-hours."]}}